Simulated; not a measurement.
{"formula": "LiCaBr3", "space_group": "P2_1/m", "property": "electric field gradients and quadrupole couplings", "method": {"name": "r²SCAN+rVV10", "program": "dft", "known_error": "In our tests on 74 crystals, 83 quadrupole couplings of various elements lay typically 10% from the measured ones, and within 25% four times in five, though small ones can be far off."}, "notes": ["The gradients are for atoms at rest. Vzz is the tensor's principal value of largest size. A coupling is the size of eQVzz/h, for the isotope's tabulated quadrupole moment Q (Stone, IAEA, INDC(NDS)-0833, 2021). A site's number counts its element's sites in the structure's order.", "The remaining notes are on the crystal's structure and ground state.", "The gap of a halide in r²SCAN+rVV10 is typically 25 to 35% too narrow, by our tests."], "caution": "Some of these results are doubtful; see the notes after them.", "structure": {"cell": {"a": 6.818, "b": 4.261, "c": 9.981, "beta": 93.91}, "sites": [["Li", "2e", 0.147, 0.25, 0.4194], ["Ca", "2e", 0.3876, 0.25, 0.8286], ["Br", "2e", 0.025, 0.25, 0.6601], ["Br", "2e", 0.4849, 0.25, 0.3382], ["Br", "2e", 0.7463, 0.25, 0.0023]], "relaxed_in": "r²SCAN+rVV10", "starting_structure": "a calculated one from the Alexandria database"}, "values": {"sites": {"Li": {"Vzz_1e21_V_per_m2": 0.055, "asymmetry": 0.98, "isotope": "7Li", "quadrupole_coupling_size_MHz": 0.053, "highest_NQR_line_MHz": 0.03}, "Ca": {"Vzz_1e21_V_per_m2": 0.73, "asymmetry": 0.54, "isotope": "43Ca", "quadrupole_coupling_size_MHz": 0.716, "highest_NQR_line_MHz": 0.149}, "Br1": {"Vzz_1e21_V_per_m2": -4.25, "asymmetry": 0.82, "Vzz_axis": "at 85° to its shortest bond (to Li)", "isotope": "79Br", "quadrupole_coupling_size_MHz": 31.7, "highest_NQR_line_MHz": 17.5}, "Br2": {"Vzz_1e21_V_per_m2": -6.81, "asymmetry": 0.42, "Vzz_axis": "at 70° to its shortest bond (to Li)", "isotope": "79Br", "quadrupole_coupling_size_MHz": 50.9, "highest_NQR_line_MHz": 26.2}, "Br3": {"Vzz_1e21_V_per_m2": -2.43, "asymmetry": 0.2, "Vzz_axis": "at 55° to its shortest bond (to Ca)", "isotope": "79Br", "quadrupole_coupling_size_MHz": 18.2, "highest_NQR_line_MHz": 9.14}}}, "ground_state": {"method": "r²SCAN+rVV10", "program": "dft", "energy_above_hull_meV_per_atom": 15, "magnetic_order": "none"}, "notes_on_the_results": {"notes": ["By Löwdin's projections, Br1's p orbital along the axis of Vzz holds 1.91 electrons, and the two across it 1.88 each on average; Br2's p orbital along the axis of Vzz holds 1.90 electrons, and the two across it 1.84 each on average; Br3's p orbital along the axis of Vzz holds 1.84 electrons, and the two across it 1.82 each on average. These counts move charge from anions to cations, so they compare only between sites with like neighbours, and to about 0.03 electron. In our tests an imbalance of under 0.2 electron followed the gradient poorly.", "Where the asymmetry is near 1, Vzz's sign and axis say little.", "The remaining notes are on the crystal's structure and ground state.", "Learned potentials relaxed some other structures of this formula and put them higher, and DFT didn't calculate them, so one may still be lower."]}, "run_times": {"this_property": ["r²SCAN+rVV10 single point with electric field gradients (10 atoms, 144 k-points): 7 s on 16 vCPUs (Intel Xeon).", "r²SCAN+rVV10 single point (10 atoms, 144 k-points): 8 s on 16 vCPUs (Intel Xeon).", "Together these used 4.0 vCPU-minutes."]}}